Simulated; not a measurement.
{"formula": "ZnSe", "space_group": "F-43m", "property": "an insulator's band gap by Slater's half-occupation idea, a semilocal stand-in for GW", "method": {"name": "the DFT-1/2 method, starting from the crystal as relaxed in r²SCAN", "program": "VASP 6.6.1; Quantum ESPRESSO 7.5 for the free atoms' tabulated potentials", "run_in": "PBEsol-1/2", "in_general": "Ferreira, Marques and Teles's method (2008) adds to PBEsol the change in an atom's potential on losing half an electron, cut off to give the widest gap. It is self-consistent, without spin–orbit coupling. Against Tran and Blaha's measured gaps (2017), ours average 0.3 eV too wide for 32 semiconductors (at worst 1.0), and too narrow for five wide-gap oxides (0.5), seven wide-gap halides (1.0), and copper(I) oxide and halides (0.9). Quantum ESPRESSO's atomic code gives that change in the potential, and VASP the levels. Our own scripts trim the change, add it to the PAW data, choose the shells and radii, and find the band edges.", "caveats": ["Its base functional and its rule for d shells were kept here partly because the alternatives overshot measured gaps further, and this crystal may have been among those compared."]}, "caution": "Some of these results are doubtful; see the notes after them.", "structure": {"cell": {"a": 5.666}, "sites": [["Zn", "4a", 0, 0, 0], ["Se", "4c", 0.25, 0.25, 0.25]], "relaxed_in": "r²SCAN", "starting_structure": "a measured one from the Crystallography Open Database"}, "values": {"band_gap_in_PBEsol-1/2_in_eV": 2.57, "excess_of_the_least_direct_gap_over_the_band_gap_in_PBEsol-1/2_in_eV": 0}, "notes_on_the_results": {"notes": ["Band gap in PBEsol-1/2, by VASP, on the structure that r²SCAN gave: 2.57 eV, direct, at Γ.", "In plain PBEsol, the valence top's projection on the atoms' orbitals is 79% Se p and 16% Zn d. Half an electron was taken from Se 4p.", "The radius was scanned on a coarser k-mesh, where plain PBEsol gives a gap of 1.15 eV. With Se 4p's potential cut off at 1.66, 1.94 and 2.27 Å, the gap is 2.34, 2.57 and 2.31 eV, so 1.93 Å was taken, at the peak of a curve through those.", "With the correction, Zn 3d holds 23% of the top on that mesh, short of the quarter from which a shell is corrected. Correcting it too would give 2.99 eV there, in place of 2.57. That threshold is only a convention, and a like crystal may fall on its other side.", "With the correction, the projection is 73% Se p and 24% Zn d at the valence top, and 59% Zn s and 41% Se s at the conduction bottom.", "Band gap in r²SCAN itself, by our DFT code in the ground state: 1.86 eV, direct, at Γ."]}, "run_times": {"this_calculation": ["VASP, PBEsol-1/2 ground state and band-edge search, with the coarser runs that choose the correction (2 atoms, 6×6×6 k-mesh): 25 s on 16 vCPUs (AMD EPYC)."]}}